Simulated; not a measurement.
{"property": "capture of carriers at a defect's level", "host": "Hf₀.₅Zr₀.₅O₂ in hafnia's polar orthorhombic form, with Hf and Zr in alternate (001) planes", "formula": "HfZrO4", "space_group": "Pc", "defect": "Mg on a site of Hf next to Sr on a site of Hf", "symbol": "Mg_Hf–Sr_Hf", "level": "(-1/-2)", "method": "Every value is calculated by DFT, and not measured, in our plane-wave PAW DFT code. Each is under its method's name: the screened hybrid HSE06; DD-r²SCAN, which is r²SCAN with a share of 1/ε∞ = 0.205 of unscreened exact exchange; the middle-range hybrid HISS; or plain r²SCAN, whose gap is too narrow. The cell has 144 sites, on r²SCAN's lattice, with one mean-value k-point and smooth cutoffs centred on 510 eV (HSE06 and HISS) and 540 eV (DD-r²SCAN and r²SCAN). Each charge's start came from a search of many sites, shapes and spins in r²SCAN and HSE06, on an earlier build. HSE06 relaxed those starts. To find two states that a downhill path joins, one charge's structure is then given the other charge and relaxed. Each method relaxed both states at those spins, and followed each along the line through the minima, with closed shells kept unpolarised. Lower electronic states were searched for at both minima's structures, and not at the other points. The points take a looser SCF tolerance than the default, which moved a test's energy by under 0.2 meV. Where the carrier leaves its orbital on the defect, the difference of the two curves is extended as a straight line. Levels have Kumagai and Oba's correction (Phys. Rev. B 89, 195205), and count from that method's own band edges. The ions beyond the cell are added, as a second vibration that a point charge displaces, to the relaxation energies, Huang–Rhys factors, light, barriers and cross-sections. Cross-sections follow Alkauskas, Yan and Van de Walle (Phys. Rev. B 90, 075202), on each method's anharmonic curves. All take HSE06's electron–phonon coupling with the bands within 26 meV of the edge, uncorrected for the cell's charge, and a point charge's Sommerfeld factor at HSE06's harmonic mean mass. That analysis is by our own code. There is no spin–orbit coupling, dispersion term, vibrational entropy or narrowing of the gap by vibrations.", "lab_check": {"result": "This kind missed most of the marks that were set before it was compared with measurements. Only its levels passed. The figures are HSE06's, mostly for Si, Ge and GaN, and no gate oxide or silicon nitride was checked.", "levels": "Passed in HSE06 and DD-r²SCAN, and missed in the other two. 55 of 57 were found, and missed by 0.13 eV on average (10% of the gap), and by up to 0.67. DD-r²SCAN's missed by 0.13, HISS's by 0.18 and r²SCAN's by 0.28. Differences within a host missed by 0.14 eV, which is 90% of their mean size, though those over 0.2 eV had the right sign in 93% of pairs. The only three in oxides (Ga₂O₃ and ZnO) were all about 0.4 eV too shallow (34 to 71% of their depth). HSE06's gaps of GaN and AlN are 8% too narrow, and the other hybrids' 5 to 16% too wide. Oxides' gaps may be further off.", "relaxation_energies": "Missed. 20 were too large by 0.17 eV on average (53% of the measured mean), as an offset and not a factor, and the other hybrids' were larger still. In GaN about 0.07 eV of that comes from how the measured ones are defined. Changes within a host were good to 28%, and those over 0.1 eV had the right sign in 96% of pairs. Ten phonon energies were 37% too low, largely as they leave out the ions beyond the cell.", "light": "Missed. All 16 energies were too low, by 0.45 eV on average (17%; DD-r²SCAN's missed by 12% and HISS's by 11%) and by up to 1.3 in ZnO, though changes over 0.2 eV within a host all had the right sign. Ten widths in GaN were within 11% on average, but their order was unreliable.", "cross_sections": "Missed badly. 30 of 44 got a value. The 16 that release under three times their relaxation energy were off by a median factor of 10, and by up to 10⁵. The other 14 were off by a median factor of about 6,000, and by up to 10¹⁰ or more, nearly all too low, as were all 7 at attractive centres.", "barriers": "Missed. The cross-sections' own had a value for only 11, which missed by 0.02 eV on average, or as much as their size. Of the 16 classical barriers on the curves, 8 were under 0.1 eV, and the rest were 0.12 to 2.3 eV. So a high barrier or a small cross-section here doesn't show that the real capture is slow."}, "known_error": "A random sample, of 69 levels of 25 defects, was repeated in HSE06 in a cell about twice as large, at one k-point. In gaps over 2 eV the levels moved by 0.3% of the gap on average, the relaxation energies by 1.5% of their mean and the barriers by 5% of theirs. In narrower gaps those were 1.3%, 7% and 27%, the last mostly in a few cases. Cross-sections typically moved under twofold, but at worst by over 10⁵ (in Ge). By the later, fuller set of those repeats, about one in nine distances between the minima, and one in seven Huang–Rhys factors, moved by 10% or more. Searching 26 crossings in all coordinates changed their barriers by about 20% of their mean, and lowered 5 by over 0.1 eV. In a small cell, VASP's HSE06 repeated 172 sums of the two relaxation energies to 0.3% of their mean in the wider gaps, and to 0.5% in the narrower. In one more it ended in another electronic state, and was 55% higher. A barrier that rests on an extended curve is rough. Searching 61 defects again, with three times the random moves, found a lower state at 7 of their 183 stable charges (4%).", "definitions": "Q is the mass-weighted distance along the straight line from the higher charge's minimum (x = 0) to the lower's (x = 1). A charge's relaxation energy is its energy at the other's structure above its own minimum. Its phonon energy is from the cell's curvature along Q about that minimum, and its Huang–Rhys factor counts the phonons in its relaxation. A barrier on the curves is the least classical energy at which the two states meet, with the carrier at its band's edge. Tunnelling or a crossing off the line can make a real activation energy far lower, and a repulsive centre's field adds to it. Marcus's is (released − λ)²/4λ, for the mean relaxation energy λ, where the two are within twofold. A capture is inverted if it releases more than the final charge's relaxation energy. Light's energies are vertical ones, between the level and that band's edge. They're given where they lie in the gap and both charges keep the carrier on the defect, and don't show that it glows. A width is at half height, for a Gaussian. It takes one vibration along the line for all those in the cell, and so is narrower than they would give wherever soft and stiff ones both take part. A cross-section is for direct capture by many phonons alone, into one final structure, and is the coefficient over √(3kT/m), with the density-of-states mass. It leaves out capture through excited or hydrogen-like states, other vibrations, Auger capture and light, so a real one can be far larger. The carrier is taken to be in its band, though many oxides trap holes by themselves. A host's atom between the sites, with an empty site beside it, has sometimes just swung aside by about 1 Å, with its bonds whole. A small v is a vacancy.", "notes_with_values_in_HSE06_unless_they_name_another_method": ["In this host HSE06 traps a hole with no defect, about 0.35 eV from its band's edge. So a defect binds one only by as much as its level is deeper than that.", "Some of these results are doubtful; see the notes after them."], "band_gap_eV": {"HSE06": 5.62, "DD-r²SCAN": 6.33, "HISS": 6.49, "r²SCAN": 4.47}, "level_above_valence_band_eV": {"HSE06": 1.33, "DD-r²SCAN": 1.65, "HISS": 1.81, "r²SCAN": 0.62}, "distance_between_the_minima_u½Å": {"HSE06": 2.78, "DD-r²SCAN": 2.79, "HISS": 2.78, "r²SCAN": 2.59}, "longest_move_of_an_atom_Å": {"HSE06": 0.25, "DD-r²SCAN": 0.25, "HISS": 0.26, "r²SCAN": 0.2}, "part_of_each_relaxation_energy_from_ions_beyond_the_cell_eV": 0.29, "states": [{"charge": -1, "net_spin_μB": 1, "structure_in_HSE06": "One Mg lies 0.44 Å from a 7-fold site of Hf, with 7 O at 1.92 to 2.31 Å. One Sr lies on a 7-fold site of Hf, with 7 O at 2.32 to 2.49 Å. Those two atoms are 3.96 Å apart. Of the host's other atoms, these have drawn together: O–O from 2.72 to 1.31 Å. Of the host's other atoms, these have drawn apart: Hf–O from 2.14 to 3.08 Å.", "relaxation_is_a_rough_one_from_an_extended_curve_in": "r²SCAN", "relaxation_energy_eV": {"HSE06": 1.28, "DD-r²SCAN": 1.35, "HISS": 1.59, "r²SCAN": 0.97}, "phonon_energy_meV": {"HSE06": 36, "DD-r²SCAN": 36, "HISS": 38, "r²SCAN": 31}, "Huang_Rhys_factor": {"HSE06": 31.0, "DD-r²SCAN": 33.0, "HISS": 37.0, "r²SCAN": 25.0}}, {"charge": -2, "net_spin_μB": 0, "structure_in_HSE06": "One Mg lies 0.30 Å from a 7-fold site of Hf, with 7 O at 1.98 to 2.42 Å. One Sr lies on a 7-fold site of Hf, with 8 O at 2.31 to 3.07 Å. Those two atoms are 3.82 Å apart. Of the host's other atoms, these have drawn together: O–Zr from 3.23 to 2.70 Å and O–O from 2.72 to 1.46 Å. Of the host's other atoms, these have drawn apart: Hf–O from 2.14 to 3.07 Å.", "relaxation_energy_eV": {"HSE06": 1.52, "DD-r²SCAN": 1.57, "HISS": 1.68, "r²SCAN": 1.24}, "phonon_energy_meV": {"HSE06": 38, "DD-r²SCAN": 39, "HISS": 41, "r²SCAN": 35}, "Huang_Rhys_factor": {"HSE06": 36.0, "DD-r²SCAN": 37.0, "HISS": 38.0, "r²SCAN": 31.0}}], "electron_capture": {"reaction": "Mg_Hf–Sr_Hf(-1) + e⁻ → Mg_Hf–Sr_Hf(-2)", "centre": "repulsive", "energy_released_eV": {"HSE06": 4.29, "DD-r²SCAN": 4.68, "HISS": 4.69, "r²SCAN": 3.85}, "Marcus's_barrier_eV": {"HSE06": 1.48, "DD-r²SCAN": 1.77, "HISS": 1.43, "r²SCAN": 1.7}, "emitted_light_eV": {"HSE06": 2.76, "DD-r²SCAN": 3.11, "HISS": 3.01, "r²SCAN": 2.61}, "its_width_at_0_K_eV": {"HSE06": 0.61, "DD-r²SCAN": 0.62, "HISS": 0.64, "r²SCAN": 0.57}, "absorbed_light_that_frees_the_carrier_eV": {"HSE06": 5.57, "DD-r²SCAN": 6.03, "HISS": 6.28}, "direct_multiphonon_cross_section_at_300_K_cm²": {"HSE06": "under 1e-24", "DD-r²SCAN": "under 1e-24", "HISS": "under 1e-24", "r²SCAN": "under 1e-24"}, "in_HSE06": {"coupling_eV_per_u½Å": 0.027, "coupling_taken_at": "Mg_Hf–Sr_Hf(-1)", "Sommerfeld_factor_at_300_K": 0.015}}, "hole_capture": {"reaction": "Mg_Hf–Sr_Hf(-2) + h⁺ → Mg_Hf–Sr_Hf(-1)", "centre": "attractive", "energy_released_eV": {"HSE06": 1.33, "DD-r²SCAN": 1.65, "HISS": 1.81, "r²SCAN": 0.62}, "barrier_rests_on_an_extended_curve_in": "HSE06, DD-r²SCAN, HISS and r²SCAN", "barrier_on_the_curves_eV": {"HSE06": 0.0, "DD-r²SCAN": 0.01, "HISS": 0.01, "r²SCAN": 0.04}, "Marcus's_barrier_eV": {"HSE06": 0.0, "DD-r²SCAN": 0.01, "HISS": 0.0, "r²SCAN": 0.05}, "emitted_light_eV": {"HSE06": 0.05, "DD-r²SCAN": 0.3, "HISS": 0.22}, "absorbed_light_that_frees_the_carrier_eV": {"HSE06": 2.86, "DD-r²SCAN": 3.22, "HISS": 3.48, "r²SCAN": 1.86}, "doubts_on_the_cross_section": "A value over 1.7e-14 cm² passes what s-wave scattering allows at 300 K, so it only shows that the capture is very fast.", "direct_multiphonon_cross_section_at_300_K_cm²": {"HSE06": 3.9e-13, "DD-r²SCAN": 3.1e-13, "HISS": 3.1e-13, "r²SCAN": 1e-13}, "its_range_among_the_hybrids_in_decades": 0.1, "in_HSE06": {"coupling_eV_per_u½Å": 0.031, "coupling_taken_at": "Mg_Hf–Sr_Hf(-1)", "Sommerfeld_factor_at_300_K": 18.0, "coefficient_at_300_K_cm³_per_s": 2.9e-06, "cross_section_cm²": {"150 K": 8.9e-13, "450 K": 2.3e-13}, "its_activation_energy_near_300_K_eV": -0.03}}, "agreement_between_methods": {"the_level_lies": {"in the gap's lower half": "HSE06, DD-r²SCAN, HISS and r²SCAN"}, "the_lower_barrier_on_the_curves_is": {"the hole's": "HSE06, DD-r²SCAN, HISS and r²SCAN"}, "the_electron's_capture_is": {"inverted": "HSE06, DD-r²SCAN, HISS and r²SCAN"}, "the_hole's_capture_is": {"inverted": "HSE06, DD-r²SCAN and HISS", "not inverted": "r²SCAN"}, "range_of_λ_among_the_hybrids_as_percent_of_its_mean": 15}, "atoms_in_HSE06": {"orbital_that_takes_the_carrier": "By Löwdin's projections at x = 0.5 and one k-point, which can make like atoms differ, it has 39% on O3 (mostly p), 39% on O4 (mostly p) and 7% on O6 (mostly p), and 2% on the half of the atoms that is furthest from the defect.", "bonds_and_near_distances_that_change_most_Å_from_-1_to_-2": ["Zr1–O3 2.516 → 2.223", "O3–Zr2 2.888 → 2.701", "O3–O4 1.311 → 1.455", "Mg1–O4 2.137 → 2.002", "Zr1–O13 2.144 → 2.278", "Zr2–O4 2.266 → 2.143"], "columns": "atom | place at x = 0, in Å from the defect's middle | move to x = 1, in Å | moments at x = 0 and 1, in μB | Bader charges likewise", "nearest_atoms": ["Mg1 | -1.31 -1.48 0.12 | 0.05 0.11 -0.08 | 0.01 0.00 | 1.76 1.77", "Sr1 | 1.31 1.48 -0.12 | -0.03 0.00 0.02 | 0.02 0.00 | 1.60 1.60", "O1 | -2.72 -2.21 1.20 | 0.03 0.03 -0.05 | 0.00 0.00 | -1.43 -1.43", "O2 | -0.03 -2.59 1.18 | 0.01 0.03 -0.02 | 0.00 0.00 | -1.44 -1.44", "O3 | -0.26 -0.14 -1.00 | 0.16 0.08 -0.17 | 0.43 0.00 | -0.48 -0.81", "O4 | -1.50 0.29 -1.06 | -0.03 -0.06 -0.07 | 0.43 0.00 | -0.45 -0.77", "O5 | -0.69 -0.11 1.71 | 0.03 0.03 -0.01 | 0.00 0.00 | -1.40 -1.40", "O6 | -0.13 -2.50 -1.47 | -0.03 -0.09 0.00 | 0.06 0.00 | -1.39 -1.42", "O7 | -2.89 -2.17 -1.42 | -0.05 -0.07 -0.05 | 0.01 0.00 | -1.39 -1.38", "O8 | -0.17 2.66 1.21 | 0.01 0.03 0.02 | 0.00 0.00 | -1.38 -1.37", "O9 | 3.22 0.44 -1.01 | -0.01 0.01 0.01 | 0.00 0.00 | -1.37 -1.37", "O10 | 1.97 0.52 1.98 | 0.01 0.00 0.01 | 0.00 0.00 | -1.35 -1.35", "O11 | 2.67 3.00 1.20 | 0.01 0.01 0.02 | 0.01 0.00 | -1.37 -1.38", "O12 | 2.56 3.05 -1.50 | -0.01 0.01 0.01 | 0.00 0.00 | -1.39 -1.39", "Zr1 | 1.05 -1.23 -2.85 | -0.10 0.04 0.07 | 0.00 0.00 | 2.71 2.72", "Zr2 | -1.54 1.64 -2.89 | 0.03 -0.06 0.09 | 0.00 0.00 | 2.71 2.72", "O13 | 2.61 -2.12 -4.01 | 0.00 -0.01 0.01 | 0.00 0.00 | -1.39 -1.39"]}, "curves_in_HSE06": {"columns": "x | Q in u½Å | the cell's energy in eV above its own minimum, of Mg_Hf–Sr_Hf(-1) | of Mg_Hf–Sr_Hf(-2). Brackets mark a point that the curve leaves out, as one charge's electrons are changing their state there or before it, and a dash one that wasn't obtained.", "points": ["-1.52 | -4.23 | 2.578 | 6.634", "-1.10 | -3.06 | 1.388 | 4.872", "-0.71 | -1.99 | 0.596 | 3.396", "-0.35 | -0.97 | 0.142 | 2.179", "0.00 | 0.00 | 0.000 | 1.238", "0.25 | 0.70 | 0.073 | 0.711", "0.50 | 1.39 | 0.287 | 0.323", "0.75 | 2.09 | 0.620 | 0.082", "1.00 | 2.78 | (0.996) | 0.000", "1.33 | 3.69 | (1.257) | 0.149", "1.65 | 4.60 | – | 0.610", "1.98 | 5.51 | – | 1.408", "2.32 | 6.45 | – | 2.599"]}, "host_crystal": {"primitive_cell_Å": ["0.0000 5.0511 0.0000", "-0.0077 0.0000 5.0781", "5.2654 0.0000 -0.0080"], "supercell_matrix": [[-2, 1, -1], [1, -2, -1], [-1, -2, 1]], "nearest_image_Å": 12.5, "means_over_directions_in_r²SCAN": {"optical_permittivity": 4.88, "static_permittivity": 23.6, "mean_longitudinal_optical_phonon_meV": 83}, "masses_of_one_band_and_valley_in_HSE06": {"electron": {"density_of_states": 1.8, "harmonic_mean": 1.8}, "hole": {"density_of_states": 2.5, "harmonic_mean": 1.7}}}, "notes_on_the_results": {"notes_with_values_in_HSE06_unless_they_name_another_method": ["Mg_Hf–Sr_Hf(-1) is never the lowest charge (a negative U), by at least 0.15 eV: 0 and -2 are equal at 1.14 eV from the valence band's edge.", "This Mg_Hf–Sr_Hf(-2) lies 0.34 eV above the lowest that was found at that charge, and so is metastable. The level between the two charges' lowest states is at 0.99 eV from the valence band's edge.", "In HSE06 and DD-r²SCAN the carrier changes its orbital on the defect between the minima. The curves keep to one orbital, so barriers beyond that change are less sure."]}, "run_times": ["HSE06 relaxation and search for lower electronic states in our DFT code, 4 runs (144 atoms): 29 to 47 s each on one H100.", "HSE06 in our DFT code: both charges' relaxations, the points of both curves, and the searches for lower electronic states (144 atoms): 245 s on one H100.", "HSE06 relaxation of the perfect supercell, and band edges in the primitive cell, in our DFT code (144 atoms): 24 s on one H200.", "HSE06 electron–phonon couplings with the band edges in our DFT code (144 atoms): 139 s on one H100.", "DD-r²SCAN in our DFT code: both charges' relaxations, the points of both curves, and the searches for lower electronic states (144 atoms): 278 s on one H100.", "DD-r²SCAN relaxation of the perfect supercell, and band edges in the primitive cell, in our DFT code (144 atoms): 24 s on one H200.", "HISS in our DFT code: both charges' relaxations, the points of both curves, and the searches for lower electronic states (144 atoms): 292 s on one H100.", "HISS relaxation of the perfect supercell, and band edges in the primitive cell, in our DFT code (144 atoms): 34 s on one H200.", "r²SCAN in our DFT code: both charges' relaxations, the points of both curves, and the searches for lower electronic states (144 atoms): 1,365 s on 32 vCPUs (Intel Xeon Platinum 8488C).", "r²SCAN relaxation of the perfect supercell, and band edges in the primitive cell, in our DFT code (144 atoms): 17 s on 32 vCPUs (AMD EPYC)."]}